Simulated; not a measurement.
{"formula": "PtAu5Zn6", "space_group": "Immm", "property": "Bader charges", "method": {"name": "r²SCAN, with Bader's analysis of the density", "program": "our DFT code", "known_error": "In our tests on over 100 crystals, our DFT code's and VASP's mean charges of an element differed by 0.01 e in the median, and by about 0.3 e at most, in perchlorates, where our DFT code's match a calculation with all the electrons."}, "notes": ["A Bader charge is not an oxidation state: in a salt it's usually smaller, and in an alloy it also counts how the atoms share the space.", "Our own script averages the atoms' charges, and gives any maximum of the density on a bond between two like atoms of a non-metal or metalloid to those atoms.", "Electrons between the atoms, as in an electride, count as an atom's unless the density has a maximum there.", "The values leave out spin–orbit coupling."], "values": {"mean_charges_e": {"Pt": -0.87, "Au": -0.59, "Zn": 0.64}, "mean_basin_volumes_Å3": {"Pt": 19.8, "Au": 19.7, "Zn": 11.1}}, "structure": {"cell": {"a": 4.479, "b": 6.124, "c": 13.46}, "sites": [["Pt", "2a", 0, 0, 0], ["Au", "2d", 0.5, 0, 0.5], ["Au", "4i", 0, 0, 0.3352], ["Au", "4j", 0.5, 0, 0.1739], ["Zn", "4h", 0, 0.2643, 0.5], ["Zn", "8l", 0, 0.2431, 0.1619]], "relaxed_in": "r²SCAN", "starting_structure": "a calculated one from the Alexandria database"}, "ground_state": {"method": "r²SCAN", "program": "our DFT code", "energy_above_hull_meV_per_atom": 18, "magnetic_order": "none"}, "run_times": {"this_property": ["Our DFT code, r²SCAN single point with Bader charges (12 atoms, 480 k-points): 48 s on 4 vCPUs (AMD EPYC)."]}}